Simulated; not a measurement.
{"formula": "Cs2AuH", "space_group": "Cmcm", "property": "band gap", "method": {"name": "HSE06, without phonons or spin–orbit coupling, but for the values that name the coupling", "program": "dft", "known_error": "In our tests on 27 semiconductors to which it gave under 1 eV, HSE06 missed the measured gap by 0.2 eV on average."}, "notes": ["HSE06's band edges were sought on its k-mesh, at points where the ground state's bands lie at or near their edges, and where its own levels pointed to a narrower gap. So a place that symmetry doesn't fix is usually taken from those bands, and is only rough.", "The change that spin–orbit coupling makes to the gap is from HSE06 made self-consistent with it.", "Coordinates of k are in the reciprocal axes of the conventional cell."], "values": {"band_gap_eV": 0.57, "gap_type": "direct", "valence_top_at": "near k = (0.52, 0, 0)", "conduction_bottom_at": "near k = (0.52, 0, 0)", "least_direct_gap_eV": 0.57, "band_gap_with_spin_orbit_eV": 0.58, "least_direct_gap_with_spin_orbit_eV": 0.58}, "structure": {"cell": {"a": 4.774, "b": 25.404, "c": 4.745}, "sites": [["Cs", "4c", 0, 0.0729, 0.25], ["Cs", "4c", 0, 0.3131, 0.25], ["Au", "4c", 0, 0.4668, 0.25], ["H", "4c", 0, 0.1932, 0.25]], "relaxed_in": "r²SCAN+rVV10", "starting_structure": "a calculated one from the Alexandria database"}, "ground_state": {"method": "r²SCAN+rVV10", "program": "dft", "energy_above_hull_meV_per_atom": 27, "band_gap_eV": 0.51, "band_gap_with_spin_orbit_eV": 0.53, "magnetic_order": "none"}, "run_times": {"this_property": ["HSE06 single point with band energies, 2 runs (8 atoms): 6 s (20 k-points, bands at 2 k-points) and 18 s (60 k-points, bands at 4 k-points) on 16 vCPUs.", "HSE06+SOC single point with band energies (8 atoms, 20 k-points, bands at 2 k-points): 37 s on 16 vCPUs (AMD EPYC).", "Together these used 16 vCPU-minutes."]}}